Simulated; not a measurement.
{"formula": "MoSe2", "space_group": "P6_3/mmc", "property": "band gap's change with temperature", "method": {"name": "the non-adiabatic theory of Allen, Heine and Cardona, with r²SCAN's electrons and harmonic phonons from displaced atoms in a supercell", "program": "VASP 6.6.1, with our DFT code for the Born charges, the electronic permittivity and the expansion's effect on the gap; UPET 0.3.1 for the learned potentials; phonopy 4.13.0 to test the phonons; and our own scripts for the force constants, the longest polar waves, Fröhlich's estimate and the expansion", "known_error": "In our tests on tetrahedral group IV, III–V and II–VI semiconductors, 12 slopes near 300 K were typically 12% off measurement, mostly too gentle, and 15 zero-point shifts 40% off (most against the values in Miglio et al., arXiv:2011.12765), mostly too large in size, but other crystals may err far more: in LiH the method missed nearly all of the gap's measured fall from 0 to 300 K."}, "notes": ["Each shift, and each change of the cell, is from the static crystal, whose atoms are at rest. A band edge's shift is positive upward in energy. The edges' wave vectors are the ground state's, and a real or warm crystal may order its valleys otherwise. Excitons, spin–orbit coupling and the phonons' anharmonicity are left out.", "The thermal expansion is by the quasi-harmonic approximation to first order, in the learned potential PET-OMAD, on a structure that the potential relaxed and DFT didn't. Its strains are put on the cell that is given, and DFT gives their effect on the gap.", "That expansion may be far off, as the learned potential that gives it has no dispersion, which layers, chains and molecules need.", "The phonons were calculated in one supercell, of 54 atoms and with one wave vector for its electrons, and interpolated to a mesh of 22×22×6, with a correction for longer polar waves.", "The vibrations are calculated without rVV10, in the cell that was relaxed with it.", "In our tests on layered HfS₂ and MoSe₂, the gap's fall from 0 to 300 K at a fixed lattice was a fifth and a half of the measured one (PMC9502516 and PMC8978178), and the expansion made both misses larger.", "Fröhlich's binding, αħω, is what the field of the polar phonons alone would give a carrier at its band edge, and is only for comparison. Its mass is the square of the mean of √m over directions and over the edge's bands, a polar phonon's energy from the edge.", "A band edge's k is in the reciprocal vectors of the cell that is given."], "caution": "Some of these results are doubtful; see the notes after them.", "structure": {"cell": {"a": 3.305, "c": 13.092}, "sites": [["Mo", "2c", "1/3", "2/3", 0.25], ["Se", "4f", "1/3", "2/3", 0.6234]], "relaxed_in": "r²SCAN+rVV10", "starting_structure": "a calculated one from the Materials Project"}, "values": {"slope_at_300_K_meV_per_K": null, "zero_point_shift_meV": null, "shift_at_300_K_meV": null, "change_from_0_to_300_K_meV": null, "band_gap_at_300_K_in_r²SCAN+rVV10_eV": null, "by_vibrations_at_a_fixed_lattice": {"slope_at_300_K_meV_per_K": -0.17, "zero_point_shift_meV": -30, "shift_at_300_K_meV": -63}, "valence_edge_at_a_fixed_lattice": {"at": "Γ", "slope_at_300_K_meV_per_K": 0.01, "zero_point_shift_meV": 5, "shift_at_300_K_meV": 5}, "conduction_edge_at_a_fixed_lattice": {"at": "a point near k = (0.18, 0.18, 0)", "slope_at_300_K_meV_per_K": -0.17, "zero_point_shift_meV": -25, "shift_at_300_K_meV": -58}, "frohlich_coupling": {"hole": 0.032, "electron": 0.026}, "frohlich_binding_meV": {"hole": 1, "electron": 1}, "frohlich_mass_m_e": {"hole": 0.93, "electron": 0.6}, "mean_electronic_permittivity": 12.9, "mean_static_permittivity": 13.2, "mean_polar_phonon_meV": 37, "mean_phonon_meV": 25, "rms_displacement_along_one_axis_pm": {"Se": {"0 K": 3.7, "300 K": 7.5}, "Mo": {"0 K": 3.2, "300 K": 6.7}}}, "measured": ["The measured band gap is 1.08 eV, an indirect gap, at room temperature, by photocurrent spectroscopy, on a bulk sample, taken here to be of the form with space group P6_3/mmc (quoted by Vishwanath et al., arXiv:1412.5728, 2014).", "A measured gap includes the effects of vibrations and of spin–orbit coupling, which usually narrow it, and an optical one is lower again by the exciton's binding. Where the gap is indirect, a value that isn't said to be direct or indirect may be the lowest direct gap.", "Measured: electronic permittivity 17.1 (2H, in the basal plane, infrared reflectivity).", "Measured: static permittivity 17.8 (2H, in the basal plane, infrared reflectivity).", "Measured: static permittivity 20 (in the basal plane)."], "ground_state": {"method": "r²SCAN+rVV10", "program": "our DFT code", "energy_above_hull_meV_per_atom": 0, "band_gap_eV": 0.98, "magnetic_order": "none"}, "notes_on_the_results": {"notes": ["The expansion changes the volume by +0.31% at 0 K and +0.91% at 300 K, by which temperature it has changed a by +0.22% and c by +0.46%.", "That would move the gap by +4 meV at 0 K and +19 meV at 300 K, with a slope of +0.059 meV/K.", "With that expansion the gap's shifts at 0 and 300 K would be −26 and −44 meV, with a slope of −0.116 meV/K. Those totals are too unsure to be among the values, and the shifts at a fixed lattice aren't those of a real crystal.", "Halving that mesh moves the shifts at 0 and 300 K by 2 and 1 meV, and the slope by 0.01 meV/K.", "In VASP's runs for the vibrations, the gap between the wave vectors of the ground state's edges is 1.00 eV before any shift.", "The modes that slide and bend the layers are therefore rough, and so is the slope, which they feed.", "The remaining notes are on the crystal's structure and ground state.", "At its size, the gap in r²SCAN+rVV10 is typically 20 to 40% too narrow, by our tests, and can be under half the real one."]}, "run_times": {"this_property": ["Our DFT code, r²SCAN single point (6 atoms, 300 k-points): 5 s on 4 vCPUs (Intel Xeon).", "Our DFT code, r²SCAN DFPT permittivity and Born charges with their ground state (6 atoms, 300 k-points, 400-point k-mesh for the field's response in a reduced basis): 2.1 min on 16 vCPUs (Intel Xeon).", "The learned potential PET-OMAD, relaxation, and quasi-harmonic phonons in supercells (6-atom unit cell): 62 s on 4 vCPUs (AMD EPYC).", "Our DFT code, r²SCAN+rVV10 single point, 4 runs (6 atoms, 363 k-points): 4 to 5 s each on 4 vCPUs (AMD EPYC), summing to 19 s.", "Our DFT code, r²SCAN+rVV10 single point with band energies, 6 runs (6 atoms): from 5 s (300 k-points, bands at 7 k-points) to 31 s (300 k-points, bands at 47 k-points) on 4 vCPUs, summing to 63 s."]}}